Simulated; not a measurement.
{"formula": "MgZnGa", "space_group": "Amm2", "property": "plasma frequency and Fermi velocity", "method": {"name": "r²SCAN", "program": "The DFT code and BoltzTraP2 26.3.1", "known_error": "In our tests on 28 metals, its plasma frequencies missed the measured ones by 13% in the median and were mostly too high, most of all in the magnets Fe and FeSn, at 1.7 and 2.6 times the measured."}, "notes": ["BoltzTraP2 interpolated the bands from 570 irreducible k-points. The sums over the Fermi surface are at 300 K, without spin–orbit coupling. The plasma frequency is Drude's, unscreened. All electrons are taken to have one mean free path λ, which isn't calculated. Correlations that make electrons heavier are left out."], "structure": {"cell": {"a": 4.09, "b": 11.479, "c": 6.685}, "sites": [["Mg", "2a", 0, 0, 0], ["Mg", "4d", 0, 0.2126, 0.3629], ["Zn", "2b", 0.5, 0, 0.3336], ["Zn", "4e", 0.5, 0.1213, 0.699], ["Ga", "2a", 0, 0, 0.576], ["Ga", "4e", 0.5, 0.1666, 0.0762]], "relaxed_in": "r²SCAN", "starting_structure": "a calculated one from the Alexandria database"}, "values": {"plasma_frequency_eV": 6.65, "rms_fermi_velocity_1e5_m_per_s": 9.6, "resistivity_times_mean_free_path_1e-16_ohm_m2": 11.4, "lowest_plasma_frequency_eV": 6.23, "highest_plasma_frequency_eV": 7.34, "resistivity_times_mean_free_path_along_best_axis_1e-16_ohm_m2": 9.85, "resistivity_times_mean_free_path_along_worst_axis_1e-16_ohm_m2": 12.4}, "ground_state": {"method": "r²SCAN", "program": "dft", "energy_above_hull_meV_per_atom": 45, "magnetic_order": "none"}, "notes_on_the_results": {"notes": ["The plasma frequency is 7.34 eV along a, 6.31 along c and 6.23 along b, with a root mean square of 6.65. On their own k-mesh, these sums have 0.32 states per eV and atom at the Fermi level.", "The resistivity times λ is 9.85 × 10⁻¹⁶ Ω m² along a, 12.3 along c and 12.4 along b, with a harmonic mean of 11.4.", "The remaining notes are on the crystal's structure and ground state.", "The crystal's structure is within 0.1 Å of space group P-62m.", "Another structure of this formula, one from Alexandria in space group C2/m, lies 5 meV per atom below the crystal."]}, "run_times": {"this_property": ["r²SCAN single point with band energies (9 atoms, 288 k-points, bands at 92 k-points): 34 s on 4 vCPUs (Intel Xeon).", "r²SCAN single point with band energies, 4 runs (9 atoms, 288 k-points): from 6 s (bands at 230 k-points) to 36 s (bands at 320 k-points) on 16 vCPUs, summing to 72 s.", "BoltzTraP2, band interpolation and Boltzmann transport, 3 runs (9 atoms): from 10 s (8 bands, 230 irreducible k-points) to 11 s (7 bands, 92 irreducible k-points) on 4 vCPUs (AMD EPYC), summing to 31 s.", "Together these used 24 vCPU-minutes."]}}